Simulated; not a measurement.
{"formula": "Ag3IF2", "space_group": "C2/m", "property": "orbital make-up of the electronic states", "method": {"name": "r²SCAN, with Löwdin's projections of the states", "program": "our DFT code", "known_error": "In our tests on 61 crystals, our DFT code and VASP agreed within 0.05 eV on a centre and 1 point on a share nine times in ten, but another choice of orbitals often changes a share by 10 to 60% of itself, and typically moves a centre by 0.1 eV, or by 0.3 for an early metal's d and 0.7 for a metal's p."}, "notes": ["Our DFT code projects the states on free atoms' orbitals, made orthogonal by Löwdin's method, and our own script averages over energy, so counts and shares are approximate.", "A shell's centre is the mean energy of the middle 80% of its filled states, over all its element's atoms, and its marks are the means around their 10% and 90% points. Its count includes its share of the bonds, so a formally empty shell has one too.", "What a shell has below the lowest energy that is counted, as in the 2s bands of N, O and F, is left out, so its count can be short.", "Energies are from the valence-band top, and states are counted down to −12 eV. A shell may have gaps between its marks, so its centre is a mean and needn't be a level. Weight in a distant band can pull a mark far out, and the centre too.", "The shares of the highest filled and the lowest empty state are means over any states that are degenerate with them. Those within 0.3 eV can differ, since a flatter band nearby can outweigh that state.", "These states are calculated without spin–orbit coupling, which would split I 5p.", "The remaining notes are on the crystal's structure and ground state.", "r²SCAN puts Cu's and Ag's filled d levels too high, so such a compound's gap is typically 1 to 2 eV too narrow, and can close."], "caution": "Some of these results are doubtful; see the notes after them.", "values": {"filled_shells": {"Ag 4d": {"electrons_per_atom": 9.9, "centre_eV": -2.09, "lower_mark_eV": -4.0, "upper_mark_eV": -0.8}, "I 5p": {"electrons_per_atom": 5.3, "centre_eV": -2.61, "lower_mark_eV": -4.3, "upper_mark_eV": -0.3}, "F 2p": {"electrons_per_atom": 5.7, "centre_eV": -3.62, "lower_mark_eV": -4.7, "upper_mark_eV": -1.0}}, "shares_within_0.3_eV_of_the_valence_band_top_percent": {"Ag 4d": 54, "I 5p": 28, "F 2p": 17, "the rest": 2}, "shares_within_0.3_eV_of_the_conduction_band_bottom_percent": {"I 5p": 6, "Ag 4d": 5, "F 2p": 4, "the rest": 86}, "shares_of_the_highest_filled_state_percent": {"Ag 4d": 59, "F 2p": 25, "I 5p": 14, "the rest": 1}, "shares_of_the_lowest_empty_state_percent": {"Ag 4d": 5, "F 2p": 3, "I 5p": 2, "the rest": 90}}, "structure": {"cell": {"a": 16.499, "b": 4.554, "c": 7.215, "beta": 108.25}, "sites": [["Ag", "4i", 0.0472, 0, 0.3684], ["Ag", "4i", 0.2859, 0, 0.6643], ["Ag", "4i", 0.4062, 0, 0.039], ["I", "4i", 0.1369, 0, 0.791], ["F", "4i", 0.1841, 0, 0.3352], ["F", "4i", 0.4448, 0, 0.7581]], "relaxed_in": "r²SCAN", "starting_structure": "a calculated one from the Alexandria database"}, "ground_state": {"method": "r²SCAN", "program": "our DFT code", "energy_above_hull_meV_per_atom": 32, "magnetic_order": "none"}, "notes_on_the_results": {"notes": ["The rest of the states lies in shells that aren't named, such as most elements' outer s, or in no orbital, as between the atoms. At the conduction-band bottom it is so large that the named shells are a poor description. Most metals' empty p shells aren't projected on, so their neighbours' counts and shares take in part of that weight."]}, "run_times": {"this_property": ["Our DFT code, r²SCAN single point with density of states (12 atoms, 144 k-points, 1,352-point k-mesh for the density of states): 72 s on 16 vCPUs (Intel Xeon)."]}}